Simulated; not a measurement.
{"formula": "La2Cu3Al", "space_group": "P6_3/mmc", "property": "orbital make-up of the electronic states", "method": {"name": "r²SCAN, with Löwdin's projections of the states", "program": "our DFT code", "known_error": "In our tests on 61 crystals, our DFT code and VASP agreed within 0.05 eV on a centre and 1 point on a share nine times in ten, but another choice of orbitals often changes a share by 10 to 60% of itself, and typically moves a centre by 0.1 eV, or by 0.3 for an early metal's d and 0.7 for a metal's p."}, "notes": ["Our DFT code projects the states on free atoms' orbitals, made orthogonal by Löwdin's method, and our own script averages over energy, so counts and shares are approximate.", "A shell's centre is the mean energy of the middle 80% of its filled states, over all its element's atoms, and its marks are the means around their 10% and 90% points. Its count includes its share of the bonds, so a formally empty shell has one too.", "Energies are from the Fermi level, and states are counted down to −12 eV, or −17 for La 5d and Al 3p. A shell may have gaps between its marks, so its centre is a mean and needn't be a level. Weight in a distant band can pull a mark far out, and the centre too.", "Densities of states are of both spins, and are converged to about 5%, except beside narrow peaks and in dips. Those at the Fermi level are averaged over about 0.1 eV, so beside a steep edge they take in its tail.", "The rest of the states lies in shells that aren't named, such as most elements' outer s, or in no orbital, as between the atoms. Most metals' empty p shells aren't projected on, so their neighbours' counts and shares take in part of that weight.", "The d shell of La is wide enough to take in part of the neighbours' states, so its weight in the filled states and at the Fermi level can be too high.", "The f shell of La is empty in the free atom, so its count is mixed in from other states, and its weight in the filled states and at the Fermi level depends much on the projection."], "values": {"filled_shells": {"La 5d": {"electrons_per_atom": 2.5, "centre_eV": -2.08, "lower_mark_eV": -5.0, "upper_mark_eV": -0.4}, "La 4f": {"electrons_per_atom": 0.2, "centre_eV": -1.53, "lower_mark_eV": -3.7, "upper_mark_eV": -0.2}, "Cu 3d": {"electrons_per_atom": 9.7, "centre_eV": -3.09, "lower_mark_eV": -3.8, "upper_mark_eV": -2.3}, "Al 3p": {"electrons_per_atom": 2.5, "centre_eV": -2.38, "lower_mark_eV": -5.4, "upper_mark_eV": -0.5}}, "states_at_the_fermi_level_per_eV_per_atom": 0.41, "mean_states_per_eV_per_atom_in_ranges_from_the_fermi_level": {"−1.5 to 0 eV": 0.64, "−0.3 to 0 eV": 0.48, "0 to 0.3 eV": 0.41, "0 to 1.5 eV": 0.73}, "shares_at_the_fermi_level_percent": {"La 5d": 50, "Al 3p": 11, "Cu 3d": 10, "La 4f": 8, "the rest": 21}, "states_at_the_fermi_level_per_eV_per_atom_of_its_element": {"La 5d": 0.61, "La 4f": 0.094, "Cu 3d": 0.077, "Al 3p": 0.28}}, "structure": {"cell": {"a": 5.641, "c": 8.446}, "sites": [["La", "4f", "1/3", "2/3", 0.0461], ["Cu", "6h", 0.8446, 0.6892, 0.25], ["Al", "2a", 0, 0, 0]], "relaxed_in": "r²SCAN", "starting_structure": "a calculated one from the Alexandria database"}, "ground_state": {"method": "r²SCAN", "program": "our DFT code", "energy_above_hull_meV_per_atom": 16, "magnetic_order": "none"}, "notes_on_the_results": {"notes": ["Within 1.5 eV of the Fermi level the density of states, per eV and atom and averaged over about 0.1 eV, is highest (1.22) at +1.30 eV. Within 1.5 eV of the Fermi level it is lowest (0.40) at +0.05 eV."]}, "run_times": {"this_property": ["Our DFT code, r²SCAN single point with density of states (12 atoms, 245 k-points, 1,568-point k-mesh for the density of states): 19 s on 16 vCPUs (AMD EPYC)."]}}